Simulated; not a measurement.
{"formula": "LaPdScTe3", "space_group": "P2_1/m", "property": "electric field gradients and quadrupole couplings", "method": {"name": "r²SCAN+rVV10", "program": "dft", "known_error": "In our tests on 74 crystals, 83 quadrupole couplings of various elements lay typically 10% from the measured ones, and within 25% four times in five, though small ones can be far off."}, "notes": ["The gradients are for atoms at rest. Vzz is the tensor's principal value of largest size. A coupling is the size of eQVzz/h, for the isotope's tabulated quadrupole moment Q (Stone, IAEA, INDC(NDS)-0833, 2021). A site's number counts its element's sites in the structure's order.", "Spin–orbit coupling is left out, which can move the gradients at and beside Te. In our tests it moved some heavy elements' by next to nothing, and Bi's in Bi₂Se₃ by over half."], "caution": "Some of these results are doubtful; see the notes after them.", "values": {"sites": {"La": {"Vzz_1e21_V_per_m2": 6.71, "asymmetry": 0.54, "isotope": "139La", "quadrupole_coupling_size_MHz": 33.4, "highest_NQR_line_MHz": 6.95}, "Pd": {"Vzz_1e21_V_per_m2": null}, "Sc": {"Vzz_1e21_V_per_m2": -0.76, "asymmetry": 0.69, "Vzz_axis": "at 31° to its shortest bond (to Te)", "isotope": "45Sc", "quadrupole_coupling_size_MHz": 4.06, "highest_NQR_line_MHz": 0.827}, "Te1": {"Vzz_1e21_V_per_m2": 12.7, "asymmetry": 0.58}, "Te2": {"Vzz_1e21_V_per_m2": -4.39, "asymmetry": 0.17}, "Te3": {"Vzz_1e21_V_per_m2": 20.4, "asymmetry": 0.5}}}, "structure": {"cell": {"a": 7.901, "b": 4.207, "c": 10.08, "beta": 104}, "sites": [["La", "2e", 0.2206, 0.25, 0.296], ["Pd", "2e", 0.0833, 0.25, 0.5949], ["Sc", "2e", 0.6898, 0.25, 0.1758], ["Te", "2e", 0.0725, 0.25, 0.859], ["Te", "2e", 0.5788, 0.25, 0.8649], ["Te", "2e", 0.7141, 0.25, 0.4592]], "relaxed_in": "r²SCAN+rVV10", "starting_structure": "a calculated one from the Alexandria database"}, "ground_state": {"method": "r²SCAN+rVV10", "program": "dft", "energy_above_hull_meV_per_atom": 7, "magnetic_order": "none"}, "notes_on_the_results": {"notes": ["In 10²¹ V/m², Vzz comes out as +1.49 (asymmetry 0.32) at Pd. That isn't given as a value, since it's what is left of large parts that cancel, on which our codes have disagreed.", "At La, Te1, Te2 and Te3, a coarser mesh of k-points may change the gradient by up to a quarter, or by 0.04 × 10²¹ V/m² where it is small.", "The remaining notes are on the crystal's structure and ground state.", "The ground state's bands, in r²SCAN+rVV10, touch or overlap only slightly, and that functional can close a real gap."]}, "run_times": {"this_property": ["r²SCAN+rVV10 single point with electric field gradients, 2 runs (12 atoms): 23 s (280 k-points) and 37 s (600 k-points) on 16 vCPUs."]}}